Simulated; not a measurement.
{"subject": "A step of wet etching: the Si–N bond of Si(NH₂)F₂–NH₂, attacked in water by water, helped by H₃PO₄, with 3 further water molecules", "context": "The cluster is a free molecule that stands for one site of silicon nitride, with no lattice to hold it. The etchant is met in hot phosphoric acid. Clusters and etchants are crossed systematically, so this needn't be a workable etch, and one step's rate isn't a film's etch rate.", "cluster_smiles": "N[Si:1](F)(F)[NH2:2]", "etchant_smiles": "[OH2:3].OP(O)(O)=O", "numbered_atoms": "1 is the centre, 2 leaves it, and 3 or an atom like it attacks. Protons on N, O, S and halogens are free to move, so the names are of the starting forms.", "total_charge": 0, "method": {"search": "A learned potential (OrbMol-v2), with a correction for the solvent that we fitted to DFT, searched at random for the complexes, intermediates and saddles, with protons passing directly or by way of the other molecules. It kept only paths on which the named etchant breaks the named bond, though a water may bind the centre too, and which leave the cluster's other bonds whole. So an attack by another of the molecules, on another bond or on a capping group may be faster. Most of that search ran on a quicker network that we taught to copy the potential, which then refined the lowest. All structures are closed shells, so no path by way of radicals, or of the solid's own electrons and holes, was searched.", "structures_and_vibrations": "B3LYP-D4 in PySCF, in a C-PCM continuum of water with SMD's radii (but at least 2 Å for metals), then converged the lowest candidates, followed each saddle downhill to both its ends by relaxations in short steps, and gave the vibrations, by differences of its forces. Its basis is def2-SVP on H to F, and def2-TZVP on heavier atoms without the main groups' f functions, with diffuse functions on N, chalcogens and halogens. Every structure, vibration and energy here is from DFT or beyond. ", "energies": "Final energies are single points by PySCF, in the def2-TZVPD basis with density fitting, in SMD's continuum of water at 25 °C, with SMD18's radii for Br and I and at least 2 Å for each metal. Elements past Kr have def2's scalar-relativistic core potentials, and there is no other relativity, no spin–orbit coupling and no counterpoise correction. The second continuum is C-PCM, with 1.2 times the van der Waals radii (1.32 Å for H, and at least 2.4 Å for metals) and no surface tensions. The values in a vacuum are on the same structures. There most ions with two or more negative charges don't bind their last electrons, which only the basis holds in. CCSD(T) is a composite estimate of its basis limit in a vacuum, with ωB97M-V's solvation energy added: Hartree–Fock in quadruple zeta, MP2's correlation extrapolated from triple and quadruple zeta (both by PySCF), and Psi4's DLPNO-CCSD(T) less its local MP2 in triple zeta, with its normal cut-offs, but for a tight one on pairs and looser ones on triples. The bases are jun-cc-pV(n+d)Z for H, B to F and Al to Cl, cc-pwCVnZ for the d block, and aug-cc-pwCVnZ less its highest diffuse shell for the heavier p block, with core potentials from Cu on. The d block's outer cores and the heavier p block's d shells are correlated, and other cores are frozen. On 14 small reactions of ours, the local approximation was 0.014 eV (0.6% of their mean size) from canonical CCSD(T) on average, and at most 0.04 eV (3%), and bound every complex a little too weakly.", "charges_and_bond_orders": "Charges, Wiberg's bond orders (both in intrinsic atomic orbitals) and frontier levels are ωB97M-V's in SMD. Atoms are numbered by their lines in that point's own structure, and angles are in degrees.", "free_energies": "A free energy adds to each method's energy the zero-point and thermal terms of a rigid rotor and harmonic oscillator, with Grimme's free-rotor entropy for soft modes, at 1 mol/L. Each state is the lowest arrangement that was found for it, with no symmetry number or entropy of conformers, so values are for one bond. Changes of conformer and of hydrogen bonds, the moves of protons away from an intermediate's centre or within the reactants' and products' complexes, and a metal's uptake of water are all taken to be fast.", "barriers_and_rates": "The barrier is the largest rise in free energy along the path, from the separate reactants, their complex, or any intermediate that is reached before that rise's top. B3LYP-D4, with estimated thermal terms, judges which minima off the path are so reached. But where such a minimum seemed deep enough to raise the barrier, and its way in lay within about 30 kJ/mol of that top, ωB97M-V at 25 °C settles it for all methods. Every method's barrier is along the path that is lowest by ωB97M-V, which needn't be its own lowest. Rates are Eyring's, with no tunnelling or recrossing. The continuum is that of pure water at 25 °C at every temperature, which is a rough stand-in for a hot or concentrated bath, and its own entropy is counted in the energy. Bringing molecules together costs a gas's entropy here, so a barrier from the separate reactants probably grows too fast with temperature, by roughly 15 kJ/mol in 100 K, and these rates give no reliable activation energy."}, "known_errors": "These calculations missed their check against measurements, in every method. On 31 measured rates of molecules in water, ωB97M-V's barriers are 13 kJ/mol (17%) off on average, which is over a hundredfold in rate. It orders 49 of 53 clearly different pairs of molecules' rates rightly, but its differences are about as far off as the measured ones are large. Against 19 etch rates of Si, Ge and their compounds, each taken as one site's barrier, it's 27 kJ/mol (30%) off, and orders only 16 of 21 clear pairs rightly, so it doesn't predict selectivities. Its 22 activation energies are 30 kJ/mol (51%) too low on average. No molecule tested an oxidation, fluoride's attack on Si, or any bond of Si or Ge but Si–O, and nothing tested HfO₂, ZrO₂, a low-k film or any III–V compound but AlN. For Si–N bonds, ωB97M-V's barriers are 38 kJ/mol (40%) too low on average against six etch rates of silicon nitride, and they wrongly make it faster than silica in dilute HF. Water's own path also runs in such a bath, so a barrier above water's doesn't mean that this etchant slows the step. In our own tests, three new searches in place of the one, with an earlier and less thorough way of following them up, moved 102 barriers by 4 kJ/mol (6%) on average, 13 of them by over 10, and by at most 26. Converging and vibrating the structures again in a triple-zeta basis on every atom moved 21 smaller cases' barriers by 1.2 kJ/mol (1.4%) on average, and by at most 4. The forces leave out the grid's response. Adding it, on a finer grid, moved 34 structures' free energies by 0.3 kJ/mol on average (0.4% of a typical barrier), and by at most 3.", "separate_reactants": {"about": "The zero of every level is the cluster alone at 1 mol/L, and the etchant together with its waters at 1 mol/L, each in the continuum.", "cluster": {"centre": "Si2", "centre's_charge": 1.96, "centre's_neighbours": [{"atoms": "Si2–N3", "group": "NH₂, which leaves", "length_ang": 1.676, "bond_order": 0.88, "charge": -1.07, "hydrogen_bonds_accepted": 0}, {"atoms": "Si2–N1", "group": "NH₂", "length_ang": 1.676, "bond_order": 0.88, "charge": -1.07, "hydrogen_bonds_accepted": 0, "angle_from_the_leaving_atom": 113}, {"atoms": "Si2–F4", "group": "F", "length_ang": 1.619, "bond_order": 0.61, "charge": -0.59, "hydrogen_bonds_accepted": 0, "angle_from_the_leaving_atom": 105}, {"atoms": "Si2–F5", "group": "F", "length_ang": 1.619, "bond_order": 0.61, "charge": -0.59, "hydrogen_bonds_accepted": 0, "angle_from_the_leaving_atom": 116}], "highest_filled_eV": -10.347, "lowest_empty_eV": 0.839}, "etchant_with_its_waters": {"molecules": "H₃PO₄ + 4 H₂O", "highest_filled_eV": -11.133}}, "mechanism": "associative: the centre takes a new group, and the bond breaks afterwards", "lowest_path_found": [{"point": "the reactants' complex", "molecules": "SiH₄N₂F₂ + H₃PO₄ + 4 H₂O", "free_energy_at_25_C_kJ_per_mol": {"ωB97M-V": 23.8, "PBE0-D3(BJ)": 12.5, "r²SCAN-D4": 13.7, "LC-ωPBE-D3(BJ)": 20.4, "ωB97M-V in C-PCM": 24.0}, "energy_without_thermal_terms_by_ωB97M-V_kJ_per_mol": -35.7, "centre": "Si2", "centre's_charge": 1.98, "centre's_neighbours": [{"atoms": "Si2–N5", "group": "NH₂, which leaves", "length_ang": 1.704, "bond_order": 0.8, "charge": -1.02, "hydrogen_bonds_accepted": 1}, {"atoms": "Si2–N1", "group": "NH₂", "length_ang": 1.684, "bond_order": 0.85, "charge": -1.04, "hydrogen_bonds_accepted": 1, "angle_from_the_leaving_atom": 110}, {"atoms": "Si2–F3", "group": "F", "length_ang": 1.607, "bond_order": 0.64, "charge": -0.58, "hydrogen_bonds_accepted": 0, "angle_from_the_leaving_atom": 115}, {"atoms": "Si2–F4", "group": "F", "length_ang": 1.611, "bond_order": 0.63, "charge": -0.58, "hydrogen_bonds_accepted": 0, "angle_from_the_leaving_atom": 105}]}, {"point": "saddle 1", "what": "Between the two ends of its descents, Si2–O10 forms and H18 moves from O9 to N5.", "unstable_mode_per_cm": "840i", "that_mode_mostly_changes": ["O9–H18", "N5–H18"], "free_energy_at_25_C_kJ_per_mol": {"ωB97M-V": 31.5, "PBE0-D3(BJ)": 20.6, "r²SCAN-D4": 16.9, "LC-ωPBE-D3(BJ)": 28.0, "ωB97M-V in C-PCM": 29.5}, "energy_without_thermal_terms_by_ωB97M-V_kJ_per_mol": -15.8, "centre": "Si2", "centre's_charge": 2.0, "centre's_neighbours": [{"atoms": "Si2–N5", "group": "NH₃, which leaves", "length_ang": 1.756, "bond_order": 0.67, "charge": -0.92, "hydrogen_bonds_accepted": 0}, {"atoms": "Si2–N1", "group": "NH₂", "length_ang": 1.659, "bond_order": 0.92, "charge": -1.06, "hydrogen_bonds_accepted": 0, "angle_from_the_leaving_atom": 114}, {"atoms": "Si2–F3", "group": "F", "length_ang": 1.601, "bond_order": 0.64, "charge": -0.58, "hydrogen_bonds_accepted": 0, "angle_from_the_leaving_atom": 103}, {"atoms": "Si2–F4", "group": "F", "length_ang": 1.602, "bond_order": 0.65, "charge": -0.58, "hydrogen_bonds_accepted": 0, "angle_from_the_leaving_atom": 108}], "other_changing_bonds": [{"atoms": "N5–H18", "length_ang": 1.27, "bond_order": 0.43}, {"atoms": "O9–H18", "length_ang": 1.231, "bond_order": 0.4}]}, {"point": "intermediate 1", "what": "an adduct", "molecules": "SiH₇PN₂O₄F₂ + 4 H₂O", "free_energy_at_25_C_kJ_per_mol": {"ωB97M-V": -29.3, "PBE0-D3(BJ)": -28.6, "r²SCAN-D4": -34.1, "LC-ωPBE-D3(BJ)": -31.8, "ωB97M-V in C-PCM": -27.7}, "energy_without_thermal_terms_by_ωB97M-V_kJ_per_mol": -100.5, "centre": "Si2", "centre's_charge": 1.9, "centre's_neighbours": [{"atoms": "Si2–N5", "group": "NH₃, which leaves", "length_ang": 1.954, "bond_order": 0.45, "charge": -0.78, "hydrogen_bonds_accepted": 0}, {"atoms": "Si2–N1", "group": "NH₂", "length_ang": 1.691, "bond_order": 0.87, "charge": -1.04, "hydrogen_bonds_accepted": 0, "angle_from_the_leaving_atom": 91}, {"atoms": "Si2–F3", "group": "F", "length_ang": 1.64, "bond_order": 0.58, "charge": -0.6, "hydrogen_bonds_accepted": 0, "angle_from_the_leaving_atom": 86}, {"atoms": "Si2–F4", "group": "F", "length_ang": 1.705, "bond_order": 0.5, "charge": -0.61, "hydrogen_bonds_accepted": 1, "angle_from_the_leaving_atom": 175}, {"atoms": "Si2–O10", "group": "O(P)", "length_ang": 1.683, "bond_order": 0.61, "charge": -0.98, "hydrogen_bonds_accepted": 0, "angle_from_the_leaving_atom": 90}]}, {"point": "saddle 2", "what": "Between the two ends of its descents, H23 moves from O13 to N1.", "unstable_mode_per_cm": "850i", "that_mode_mostly_changes": ["N1–H23", "O13–H23"], "free_energy_at_25_C_kJ_per_mol": {"ωB97M-V": -9.2, "PBE0-D3(BJ)": -19.9, "r²SCAN-D4": -25.2, "LC-ωPBE-D3(BJ)": -17.9, "ωB97M-V in C-PCM": -2.4}, "energy_without_thermal_terms_by_ωB97M-V_kJ_per_mol": -75.8, "centre": "Si2", "centre's_charge": 1.95, "centre's_neighbours": [{"atoms": "Si2–N5", "group": "NH₃, which leaves", "length_ang": 1.97, "bond_order": 0.44, "charge": -0.78, "hydrogen_bonds_accepted": 0}, {"atoms": "Si2–N1", "group": "NH₂", "length_ang": 1.772, "bond_order": 0.67, "charge": -0.93, "hydrogen_bonds_accepted": 1, "angle_from_the_leaving_atom": 88}, {"atoms": "Si2–F3", "group": "F", "length_ang": 1.67, "bond_order": 0.55, "charge": -0.63, "hydrogen_bonds_accepted": 0, "angle_from_the_leaving_atom": 176}, {"atoms": "Si2–F4", "group": "F", "length_ang": 1.632, "bond_order": 0.61, "charge": -0.59, "hydrogen_bonds_accepted": 0, "angle_from_the_leaving_atom": 85}, {"atoms": "Si2–O10", "group": "O(P)", "length_ang": 1.658, "bond_order": 0.68, "charge": -0.99, "hydrogen_bonds_accepted": 0, "angle_from_the_leaving_atom": 91}], "other_changing_bonds": [{"atoms": "N1–H23", "length_ang": 1.34, "bond_order": 0.39}, {"atoms": "O13–H23", "length_ang": 1.185, "bond_order": 0.45}]}, {"point": "intermediate 2", "what": "an adduct", "molecules": "SiH₇PN₂O₄F₂ + 4 H₂O", "free_energy_at_25_C_kJ_per_mol": {"ωB97M-V": -52.3, "PBE0-D3(BJ)": -57.8, "r²SCAN-D4": -61.8, "LC-ωPBE-D3(BJ)": -57.4, "ωB97M-V in C-PCM": -46.4}, "energy_without_thermal_terms_by_ωB97M-V_kJ_per_mol": -133.2, "centre": "Si2", "centre's_charge": 1.98, "centre's_neighbours": [{"atoms": "Si2–N5", "group": "NH₃, which leaves", "length_ang": 1.897, "bond_order": 0.51, "charge": -0.78, "hydrogen_bonds_accepted": 0}, {"atoms": "Si2–N1", "group": "NH₃", "length_ang": 1.904, "bond_order": 0.5, "charge": -0.77, "hydrogen_bonds_accepted": 0, "angle_from_the_leaving_atom": 174}, {"atoms": "Si2–F3", "group": "F", "length_ang": 1.623, "bond_order": 0.61, "charge": -0.59, "hydrogen_bonds_accepted": 0, "angle_from_the_leaving_atom": 89}, {"atoms": "Si2–F4", "group": "F", "length_ang": 1.625, "bond_order": 0.61, "charge": -0.59, "hydrogen_bonds_accepted": 0, "angle_from_the_leaving_atom": 89}, {"atoms": "Si2–O11", "group": "O(P)", "length_ang": 1.636, "bond_order": 0.69, "charge": -1.0, "hydrogen_bonds_accepted": 0, "angle_from_the_leaving_atom": 93}]}, {"point": "saddle 3", "what": "Between the two ends of its descents, Si2–O6 forms.", "unstable_mode_per_cm": "103i", "that_mode_mostly_changes": ["Si2–O6"], "free_energy_at_25_C_kJ_per_mol": {"ωB97M-V": -33.9, "PBE0-D3(BJ)": -32.8, "r²SCAN-D4": -40.6, "LC-ωPBE-D3(BJ)": -37.1, "ωB97M-V in C-PCM": -25.6}, "energy_without_thermal_terms_by_ωB97M-V_kJ_per_mol": -118.7, "centre": "Si2", "centre's_charge": 1.95, "centre's_neighbours": [{"atoms": "Si2–N5", "group": "NH₃, which leaves", "length_ang": 1.878, "bond_order": 0.53, "charge": -0.78, "hydrogen_bonds_accepted": 0}, {"atoms": "Si2–N1", "group": "NH₃", "length_ang": 1.901, "bond_order": 0.5, "charge": -0.76, "hydrogen_bonds_accepted": 0, "angle_from_the_leaving_atom": 173}, {"atoms": "Si2–F3", "group": "F", "length_ang": 1.641, "bond_order": 0.58, "charge": -0.6, "hydrogen_bonds_accepted": 0, "angle_from_the_leaving_atom": 88}, {"atoms": "Si2–F4", "group": "F", "length_ang": 1.627, "bond_order": 0.59, "charge": -0.6, "hydrogen_bonds_accepted": 0, "angle_from_the_leaving_atom": 93}, {"atoms": "Si2–O6", "group": "OH₂", "length_ang": 2.748, "bond_order": 0.09, "charge": -0.76, "hydrogen_bonds_accepted": 1, "angle_from_the_leaving_atom": 96}, {"atoms": "Si2–O11", "group": "O(P)", "length_ang": 1.654, "bond_order": 0.67, "charge": -0.99, "hydrogen_bonds_accepted": 0, "angle_from_the_leaving_atom": 92}]}, {"point": "intermediate 3", "what": "an adduct", "molecules": "SiH₉PN₂O₅F₂ + 3 H₂O", "free_energy_at_25_C_kJ_per_mol": {"ωB97M-V": -79.2, "PBE0-D3(BJ)": -80.3, "r²SCAN-D4": -88.5, "LC-ωPBE-D3(BJ)": -87.1, "ωB97M-V in C-PCM": -72.5}, "energy_without_thermal_terms_by_ωB97M-V_kJ_per_mol": -168.7, "centre": "Si2", "centre's_charge": 1.9, "centre's_neighbours": [{"atoms": "Si2–N5", "group": "NH₃, which leaves", "length_ang": 1.921, "bond_order": 0.47, "charge": -0.76, "hydrogen_bonds_accepted": 0}, {"atoms": "Si2–N1", "group": "NH₃", "length_ang": 1.915, "bond_order": 0.49, "charge": -0.76, "hydrogen_bonds_accepted": 0, "angle_from_the_leaving_atom": 178}, {"atoms": "Si2–F3", "group": "F", "length_ang": 1.684, "bond_order": 0.52, "charge": -0.64, "hydrogen_bonds_accepted": 0, "angle_from_the_leaving_atom": 90}, {"atoms": "Si2–F4", "group": "F", "length_ang": 1.676, "bond_order": 0.53, "charge": -0.64, "hydrogen_bonds_accepted": 0, "angle_from_the_leaving_atom": 89}, {"atoms": "Si2–O6", "group": "OH₂", "length_ang": 1.838, "bond_order": 0.45, "charge": -0.73, "hydrogen_bonds_accepted": 0, "angle_from_the_leaving_atom": 88}, {"atoms": "Si2–O10", "group": "O(P)", "length_ang": 1.742, "bond_order": 0.55, "charge": -1.0, "hydrogen_bonds_accepted": 0, "angle_from_the_leaving_atom": 90}]}, {"point": "saddle 4", "what": "Between the two ends of its descents, H19 moves from O6 to O9.", "unstable_mode_per_cm": "528i", "that_mode_mostly_changes": ["O6–H19", "O9–H19"], "free_energy_at_25_C_kJ_per_mol": {"ωB97M-V": -84.5, "PBE0-D3(BJ)": -85.5, "r²SCAN-D4": -94.8, "LC-ωPBE-D3(BJ)": -92.5, "ωB97M-V in C-PCM": -82.9}, "energy_without_thermal_terms_by_ωB97M-V_kJ_per_mol": -162.6, "note": "By ωB97M-V, with the thermal terms, it lies under a neighbouring minimum, and so is no barrier from that side.", "centre": "Si2", "centre's_charge": 1.89, "centre's_neighbours": [{"atoms": "Si2–N5", "group": "NH₃, which leaves", "length_ang": 1.926, "bond_order": 0.47, "charge": -0.76, "hydrogen_bonds_accepted": 0}, {"atoms": "Si2–N1", "group": "NH₃", "length_ang": 1.919, "bond_order": 0.48, "charge": -0.76, "hydrogen_bonds_accepted": 0, "angle_from_the_leaving_atom": 178}, {"atoms": "Si2–F3", "group": "F", "length_ang": 1.691, "bond_order": 0.51, "charge": -0.65, "hydrogen_bonds_accepted": 0, "angle_from_the_leaving_atom": 90}, {"atoms": "Si2–F4", "group": "F", "length_ang": 1.686, "bond_order": 0.52, "charge": -0.64, "hydrogen_bonds_accepted": 0, "angle_from_the_leaving_atom": 88}, {"atoms": "Si2–O6", "group": "OH", "length_ang": 1.771, "bond_order": 0.53, "charge": -0.83, "hydrogen_bonds_accepted": 1, "angle_from_the_leaving_atom": 89}, {"atoms": "Si2–O10", "group": "O(P)", "length_ang": 1.783, "bond_order": 0.51, "charge": -0.99, "hydrogen_bonds_accepted": 0, "angle_from_the_leaving_atom": 89}], "other_changing_bonds": [{"atoms": "O6–H19", "length_ang": 1.273, "bond_order": 0.35}, {"atoms": "O9–H19", "length_ang": 1.148, "bond_order": 0.48}]}, {"point": "intermediate 4", "what": "an adduct", "molecules": "SiH₉PN₂O₅F₂ + 3 H₂O", "free_energy_at_25_C_kJ_per_mol": {"ωB97M-V": -92.0, "PBE0-D3(BJ)": -91.1, "r²SCAN-D4": -97.8, "LC-ωPBE-D3(BJ)": -99.3, "ωB97M-V in C-PCM": -90.4}, "energy_without_thermal_terms_by_ωB97M-V_kJ_per_mol": -178.8, "centre": "Si2", "centre's_charge": 1.89, "centre's_neighbours": [{"atoms": "Si2–N5", "group": "NH₃, which leaves", "length_ang": 1.922, "bond_order": 0.47, "charge": -0.76, "hydrogen_bonds_accepted": 0}, {"atoms": "Si2–N1", "group": "NH₃", "length_ang": 1.925, "bond_order": 0.48, "charge": -0.76, "hydrogen_bonds_accepted": 0, "angle_from_the_leaving_atom": 177}, {"atoms": "Si2–F3", "group": "F", "length_ang": 1.696, "bond_order": 0.51, "charge": -0.65, "hydrogen_bonds_accepted": 0, "angle_from_the_leaving_atom": 90}, {"atoms": "Si2–F4", "group": "F", "length_ang": 1.69, "bond_order": 0.51, "charge": -0.64, "hydrogen_bonds_accepted": 0, "angle_from_the_leaving_atom": 89}, {"atoms": "Si2–O6", "group": "OH", "length_ang": 1.762, "bond_order": 0.55, "charge": -0.86, "hydrogen_bonds_accepted": 2, "angle_from_the_leaving_atom": 91}, {"atoms": "Si2–O10", "group": "O(P)", "length_ang": 1.776, "bond_order": 0.51, "charge": -0.99, "hydrogen_bonds_accepted": 0, "angle_from_the_leaving_atom": 90}]}, {"point": "saddle 5", "what": "Between the two ends of its descents, Si2–O11 breaks.", "unstable_mode_per_cm": "81i", "that_mode_mostly_changes": ["Si2–O11"], "free_energy_at_25_C_kJ_per_mol": {"ωB97M-V": -35.8, "PBE0-D3(BJ)": -32.1, "r²SCAN-D4": -43.8, "LC-ωPBE-D3(BJ)": -36.8, "ωB97M-V in C-PCM": -27.5}, "energy_without_thermal_terms_by_ωB97M-V_kJ_per_mol": -124.3, "centre": "Si2", "centre's_charge": 1.94, "centre's_neighbours": [{"atoms": "Si2–N5", "group": "NH₃, which leaves", "length_ang": 1.899, "bond_order": 0.51, "charge": -0.77, "hydrogen_bonds_accepted": 0}, {"atoms": "Si2–N1", "group": "NH₃", "length_ang": 1.899, "bond_order": 0.5, "charge": -0.76, "hydrogen_bonds_accepted": 0, "angle_from_the_leaving_atom": 170}, {"atoms": "Si2–F3", "group": "F", "length_ang": 1.632, "bond_order": 0.58, "charge": -0.61, "hydrogen_bonds_accepted": 0, "angle_from_the_leaving_atom": 94}, {"atoms": "Si2–F4", "group": "F", "length_ang": 1.646, "bond_order": 0.57, "charge": -0.61, "hydrogen_bonds_accepted": 0, "angle_from_the_leaving_atom": 87}, {"atoms": "Si2–O6", "group": "OH", "length_ang": 1.658, "bond_order": 0.72, "charge": -0.91, "hydrogen_bonds_accepted": 1, "angle_from_the_leaving_atom": 93}, {"atoms": "Si2–O11", "group": "O(P)", "length_ang": 2.701, "bond_order": 0.1, "charge": -1.04, "hydrogen_bonds_accepted": 1, "angle_from_the_leaving_atom": 93}]}, {"point": "intermediate 5", "what": "an adduct", "molecules": "SiH₇N₂OF₂⁺ + H₂PO₄⁻ + 3 H₂O", "free_energy_at_25_C_kJ_per_mol": {"ωB97M-V": -52.1, "PBE0-D3(BJ)": -56.7, "r²SCAN-D4": -63.9, "LC-ωPBE-D3(BJ)": -57.2, "ωB97M-V in C-PCM": -40.1}, "energy_without_thermal_terms_by_ωB97M-V_kJ_per_mol": -133.7, "centre": "Si2", "centre's_charge": 1.96, "centre's_neighbours": [{"atoms": "Si2–N5", "group": "NH₃, which leaves", "length_ang": 1.918, "bond_order": 0.48, "charge": -0.77, "hydrogen_bonds_accepted": 0}, {"atoms": "Si2–N1", "group": "NH₃", "length_ang": 1.913, "bond_order": 0.49, "charge": -0.77, "hydrogen_bonds_accepted": 0, "angle_from_the_leaving_atom": 175}, {"atoms": "Si2–F3", "group": "F", "length_ang": 1.628, "bond_order": 0.6, "charge": -0.6, "hydrogen_bonds_accepted": 0, "angle_from_the_leaving_atom": 89}, {"atoms": "Si2–F4", "group": "F", "length_ang": 1.627, "bond_order": 0.59, "charge": -0.6, "hydrogen_bonds_accepted": 0, "angle_from_the_leaving_atom": 88}, {"atoms": "Si2–O14", "group": "OH", "length_ang": 1.62, "bond_order": 0.79, "charge": -0.92, "hydrogen_bonds_accepted": 1, "angle_from_the_leaving_atom": 90}]}, {"point": "saddle 6", "what": "Between the two ends of its descents, Si2–O13 forms and H22 moves from O13 to O7.", "unstable_mode_per_cm": "83i", "that_mode_mostly_changes": ["Si2–O13"], "free_energy_at_25_C_kJ_per_mol": {"ωB97M-V": -34.1, "PBE0-D3(BJ)": -34.4, "r²SCAN-D4": -44.3, "LC-ωPBE-D3(BJ)": -35.7, "ωB97M-V in C-PCM": -25.0}, "energy_without_thermal_terms_by_ωB97M-V_kJ_per_mol": -124.6, "centre": "Si2", "centre's_charge": 1.94, "centre's_neighbours": [{"atoms": "Si2–N5", "group": "NH₃, which leaves", "length_ang": 1.912, "bond_order": 0.49, "charge": -0.76, "hydrogen_bonds_accepted": 0}, {"atoms": "Si2–N1", "group": "NH₃", "length_ang": 1.894, "bond_order": 0.51, "charge": -0.77, "hydrogen_bonds_accepted": 0, "angle_from_the_leaving_atom": 171}, {"atoms": "Si2–F3", "group": "F", "length_ang": 1.629, "bond_order": 0.59, "charge": -0.6, "hydrogen_bonds_accepted": 0, "angle_from_the_leaving_atom": 93}, {"atoms": "Si2–F4", "group": "F", "length_ang": 1.644, "bond_order": 0.57, "charge": -0.6, "hydrogen_bonds_accepted": 0, "angle_from_the_leaving_atom": 87}, {"atoms": "Si2–O13", "group": "OH₂", "length_ang": 2.758, "bond_order": 0.08, "charge": -0.75, "hydrogen_bonds_accepted": 1, "angle_from_the_leaving_atom": 82}, {"atoms": "Si2–O14", "group": "OH", "length_ang": 1.65, "bond_order": 0.73, "charge": -0.89, "hydrogen_bonds_accepted": 1, "angle_from_the_leaving_atom": 93}]}, {"point": "intermediate 6", "what": "an adduct", "molecules": "SiH₈N₂O₂F₂ + H₃PO₄ + 2 H₂O", "free_energy_at_25_C_kJ_per_mol": {"ωB97M-V": -83.3, "PBE0-D3(BJ)": -83.3, "r²SCAN-D4": -93.0, "LC-ωPBE-D3(BJ)": -90.6, "ωB97M-V in C-PCM": -78.5}, "energy_without_thermal_terms_by_ωB97M-V_kJ_per_mol": -167.5, "centre": "Si2", "centre's_charge": 1.89, "centre's_neighbours": [{"atoms": "Si2–N5", "group": "NH₃, which leaves", "length_ang": 1.932, "bond_order": 0.47, "charge": -0.76, "hydrogen_bonds_accepted": 0}, {"atoms": "Si2–N1", "group": "NH₃", "length_ang": 1.946, "bond_order": 0.45, "charge": -0.75, "hydrogen_bonds_accepted": 0, "angle_from_the_leaving_atom": 175}, {"atoms": "Si2–F3", "group": "F", "length_ang": 1.7, "bond_order": 0.51, "charge": -0.65, "hydrogen_bonds_accepted": 0, "angle_from_the_leaving_atom": 88}, {"atoms": "Si2–F4", "group": "F", "length_ang": 1.701, "bond_order": 0.51, "charge": -0.65, "hydrogen_bonds_accepted": 0, "angle_from_the_leaving_atom": 89}, {"atoms": "Si2–O13", "group": "OH", "length_ang": 1.747, "bond_order": 0.56, "charge": -0.87, "hydrogen_bonds_accepted": 1, "angle_from_the_leaving_atom": 92}, {"atoms": "Si2–O14", "group": "OH", "length_ang": 1.76, "bond_order": 0.54, "charge": -0.85, "hydrogen_bonds_accepted": 2, "angle_from_the_leaving_atom": 91}]}, {"point": "saddle 7", "what": "Between the two ends of its descents, Si2–N5 breaks.", "unstable_mode_per_cm": "121i", "that_mode_mostly_changes": ["Si2–N5"], "free_energy_at_25_C_kJ_per_mol": {"ωB97M-V": -29.9, "PBE0-D3(BJ)": -23.5, "r²SCAN-D4": -35.5, "LC-ωPBE-D3(BJ)": -27.8, "ωB97M-V in C-PCM": -24.7}, "energy_without_thermal_terms_by_ωB97M-V_kJ_per_mol": -99.4, "centre": "Si2", "centre's_charge": 1.94, "centre's_neighbours": [{"atoms": "Si2–N5", "group": "NH₃, which leaves", "length_ang": 2.964, "bond_order": 0.08, "charge": -0.85, "hydrogen_bonds_accepted": 0}, {"atoms": "Si2–N1", "group": "NH₃", "length_ang": 1.92, "bond_order": 0.46, "charge": -0.77, "hydrogen_bonds_accepted": 0, "angle_from_the_leaving_atom": 78}, {"atoms": "Si2–F3", "group": "F", "length_ang": 1.677, "bond_order": 0.55, "charge": -0.62, "hydrogen_bonds_accepted": 0, "angle_from_the_leaving_atom": 92}, {"atoms": "Si2–F4", "group": "F", "length_ang": 1.651, "bond_order": 0.57, "charge": -0.61, "hydrogen_bonds_accepted": 0, "angle_from_the_leaving_atom": 71}, {"atoms": "Si2–O6", "group": "OH", "length_ang": 1.687, "bond_order": 0.66, "charge": -0.88, "hydrogen_bonds_accepted": 1, "angle_from_the_leaving_atom": 74}, {"atoms": "Si2–O14", "group": "OH", "length_ang": 1.678, "bond_order": 0.66, "charge": -0.89, "hydrogen_bonds_accepted": 1, "angle_from_the_leaving_atom": 169}]}, {"point": "the products' complex", "molecules": "SiH₅NO₂F₂ + H₂PO₄⁻ + NH₄⁺ + 2 H₂O", "free_energy_at_25_C_kJ_per_mol": {"ωB97M-V": -93.0, "PBE0-D3(BJ)": -94.4, "r²SCAN-D4": -103.1, "LC-ωPBE-D3(BJ)": -97.1, "ωB97M-V in C-PCM": -84.4}, "energy_without_thermal_terms_by_ωB97M-V_kJ_per_mol": -172.1, "centre": "Si2", "centre's_charge": 1.95, "centre's_neighbours": [{"atoms": "Si2–N5", "group": "NH₄, which leaves", "length_ang": 3.825, "bond_order": 0, "charge": -0.61, "hydrogen_bonds_accepted": 0}, {"atoms": "Si2–N1", "group": "NH₃", "length_ang": 1.987, "bond_order": 0.42, "charge": -0.78, "hydrogen_bonds_accepted": 0}, {"atoms": "Si2–F3", "group": "F", "length_ang": 1.682, "bond_order": 0.53, "charge": -0.64, "hydrogen_bonds_accepted": 0}, {"atoms": "Si2–F4", "group": "F", "length_ang": 1.646, "bond_order": 0.58, "charge": -0.61, "hydrogen_bonds_accepted": 0}, {"atoms": "Si2–O13", "group": "OH", "length_ang": 1.663, "bond_order": 0.7, "charge": -0.91, "hydrogen_bonds_accepted": 1}, {"atoms": "Si2–O14", "group": "OH", "length_ang": 1.644, "bond_order": 0.75, "charge": -0.94, "hydrogen_bonds_accepted": 0}]}], "barrier": {"at_25_C_kJ_per_mol": {"ωB97M-V": 62.1, "PBE0-D3(BJ)": 67.6, "r²SCAN-D4": 62.3, "LC-ωPBE-D3(BJ)": 71.5, "ωB97M-V in C-PCM": 65.7}, "range_over_the_methods_kJ_per_mol": 9.4, "that_range_as_percent_of_ωB97M-V's_barrier": 15, "by_ωB97M-V_it_runs": "from intermediate 4 to saddle 7", "its_parts_by_ωB97M-V_kJ_per_mol": {"energy_in_a_vacuum": 97.5, "the_continuum": -18.1, "zero_point_energy": -11.4, "thermal_enthalpy": 3.1, "minus_T_times_entropy": -8.9}, "the_same_rise_by_the_structures'_B3LYP-D4_kJ_per_mol": 66.0}, "rates": [{"celsius": 25, "barrier_by_ωB97M-V_kJ_per_mol": 62.1, "log10_of_the_rate_per_second_with_1_mol_per_L_of_etchant": {"ωB97M-V": 1.9, "PBE0-D3(BJ)": 1.0, "r²SCAN-D4": 1.9, "LC-ωPBE-D3(BJ)": 0.3, "ωB97M-V in C-PCM": 1.3}}, {"celsius": 80, "barrier_by_ωB97M-V_kJ_per_mol": 61.0, "log10_of_the_rate_per_second_with_1_mol_per_L_of_etchant": {"ωB97M-V": 3.8, "PBE0-D3(BJ)": 3.0, "r²SCAN-D4": 3.8, "LC-ωPBE-D3(BJ)": 2.5, "ωB97M-V in C-PCM": 3.1}}, {"celsius": 160, "barrier_by_ωB97M-V_kJ_per_mol": 60.2, "log10_of_the_rate_per_second_with_1_mol_per_L_of_etchant": {"ωB97M-V": 5.7, "PBE0-D3(BJ)": 5.1, "r²SCAN-D4": 5.8, "LC-ωPBE-D3(BJ)": 4.7, "ωB97M-V in C-PCM": 4.8}}], "other_minima": [{"point": "intermediate 7", "what": "an adduct", "molecules": "SiH₉N₂O₂F₂⁺ + H₂PO₄⁻ + 2 H₂O", "free_energy_at_25_C_kJ_per_mol": {"ωB97M-V": -69.4, "PBE0-D3(BJ)": -70.3, "r²SCAN-D4": -81.3, "LC-ωPBE-D3(BJ)": -77.3, "ωB97M-V in C-PCM": -51.5}, "energy_without_thermal_terms_by_ωB97M-V_kJ_per_mol": -159.7, "centre": "Si2", "centre's_charge": 1.89, "centre's_neighbours": [{"atoms": "Si2–N5", "group": "NH₃, which leaves", "length_ang": 1.929, "bond_order": 0.47, "charge": -0.76, "hydrogen_bonds_accepted": 0}, {"atoms": "Si2–N1", "group": "NH₃", "length_ang": 1.923, "bond_order": 0.48, "charge": -0.76, "hydrogen_bonds_accepted": 0, "angle_from_the_leaving_atom": 175}, {"atoms": "Si2–F3", "group": "F", "length_ang": 1.686, "bond_order": 0.52, "charge": -0.64, "hydrogen_bonds_accepted": 0, "angle_from_the_leaving_atom": 87}, {"atoms": "Si2–F4", "group": "F", "length_ang": 1.687, "bond_order": 0.52, "charge": -0.64, "hydrogen_bonds_accepted": 0, "angle_from_the_leaving_atom": 91}, {"atoms": "Si2–O13", "group": "OH", "length_ang": 1.753, "bond_order": 0.56, "charge": -0.86, "hydrogen_bonds_accepted": 2, "angle_from_the_leaving_atom": 92}, {"atoms": "Si2–O14", "group": "OH₂", "length_ang": 1.814, "bond_order": 0.48, "charge": -0.74, "hydrogen_bonds_accepted": 0, "angle_from_the_leaving_atom": 90}]}], "net_reaction": {"about": "That bond's reaction with the neutral reagent, between separate molecules in the continuum with no explicit water, each at 1 mol/L but for water, which is pure. Against eight measured equilibria, ωB97M-V's net reactions are 28 kJ/mol (109%) too favourable for the four in which HF replaces a borate's OH, and 6 (47%) off on average for the rest.", "smiles": "N[Si](N)(F)F + O >> N + N[Si](O)(F)F", "free_energy_at_25_C_kJ_per_mol": {"ωB97M-V": -37.9, "PBE0-D3(BJ)": -35.7, "r²SCAN-D4": -40.7, "LC-ωPBE-D3(BJ)": -34.4, "CCSD(T)": -38.5, "ωB97M-V in C-PCM": -43.6}, "energy_without_thermal_terms_by_ωB97M-V_kJ_per_mol": -27.9}, "other_saddles_or_held_points": {"about": "These are the structures' own B3LYP-D4 energies, with no thermal terms, above the reactants' complex. None is on the paths above.", "list": [{"between": ["intermediate 7", "intermediate 6"], "is_a_saddle": true, "energy_kJ_per_mol": -93.6, "changing_bonds_ang": ["O–H 1.19", "O–H 1.22"]}, {"between": ["intermediate 7", "intermediate 5"], "is_a_saddle": true, "energy_kJ_per_mol": -49.2, "changing_bonds_ang": ["Si–O 2.87"]}, {"between": ["the products' complex", "intermediate 7"], "is_a_saddle": true, "energy_kJ_per_mol": -30.2, "changing_bonds_ang": ["Si–N 3.01"]}]}, "starts_in_the_search": 7857, "series": ["Si–NH₂, with NH₂ or F on the centre, in which what changes is the number of F groups on the centre", "Si(NH₂)F₂–NH₂ with each etchant"], "structures_ang": {"the separate cluster": ["N -0.305 1.203 0.773", "Si 0.489 -0.055 0.002", "N -0.561 -1.105 -0.774", "F 1.579 0.360 -1.120", "F 1.455 -0.704 1.128", "H -1.067 1.712 0.331", "H 0.102 1.713 1.554", "H -1.418 -1.436 -0.336", "H -0.275 -1.687 -1.558"], "the reactants' complex": ["N 0.752 1.235 -1.675", "Si 2.171 0.637 -0.994", "F 3.386 1.541 -1.531", "F 2.603 -0.847 -1.446", "N 2.030 0.565 0.703", "O -0.973 2.498 2.131", "O -2.223 0.310 1.725", "P -1.456 -0.776 0.902", "O -0.040 -0.990 1.565", "O -1.345 -0.473 -0.557", "O -2.264 -2.071 1.238", "O -0.190 -2.532 -1.966", "O -1.493 -4.102 -0.155", "O -0.161 3.538 -0.218", "H -2.222 -4.561 -0.602", "H 1.805 1.445 1.174", "H 2.792 0.106 1.209", "H 0.708 -0.406 1.210", "H -0.185 2.323 2.669", "H -0.633 2.893 1.282", "H -1.714 1.194 1.873", "H 0.754 1.524 -2.654", "H -0.105 0.715 -1.440", "H 0.768 -2.472 -1.833", "H -0.558 -1.727 -1.527", "H -0.981 -3.651 -0.876", "H -1.997 -2.898 0.695", "H 0.210 2.798 -0.759", "H 0.560 4.182 -0.144"], "saddle 1": ["N 3.066 0.045 -0.867", "Si 2.772 1.645 -0.541", "F 1.456 2.303 -1.172", "F 3.981 2.513 -1.135", "N 2.622 2.012 1.169", "O -2.144 1.714 -0.913", "O -1.667 0.582 1.374", "P -0.202 0.009 1.548", "O 0.655 1.004 2.340", "O 0.392 -0.363 0.220", "O -0.403 -1.224 2.516", "O -2.606 -0.428 -2.518", "O -1.763 -3.138 1.338", "O -1.014 -2.185 -1.135", "H -2.722 -3.043 1.450", "H 2.514 3.017 1.353", "H 3.438 1.700 1.709", "H 1.621 1.482 1.744", "H -2.368 0.968 -1.533", "H -2.932 2.278 -0.890", "H -1.846 1.051 0.490", "H 2.359 -0.653 -0.638", "H 3.777 -0.266 -1.525", "H -3.523 -0.740 -2.471", "H -2.072 -1.128 -2.066", "H -1.586 -2.900 0.394", "H -0.956 -1.970 2.113", "H -0.412 -1.523 -0.693", "H -0.438 -2.762 -1.660"], "intermediate 1": ["N 3.385 0.310 -0.099", "Si 1.738 0.308 -0.482", "F 1.116 0.906 -1.876", "F 1.813 -1.243 -1.185", "N 1.531 2.121 0.219", "O -1.476 2.152 -0.065", "O -1.374 0.552 1.961", "P 0.027 -0.162 2.037", "O 0.998 0.473 2.957", "O 0.515 -0.218 0.549", "O -0.282 -1.635 2.464", "O -2.106 0.346 -1.976", "O -1.725 -2.954 0.792", "O -0.777 -2.082 -1.618", "H -2.657 -2.693 0.844", "H 0.548 2.417 0.121", "H 2.103 2.806 -0.285", "H 1.770 2.202 1.213", "H -1.731 1.529 -0.800", "H -2.141 2.856 -0.063", "H -1.463 1.233 1.207", "H 3.984 -0.488 -0.288", "H 3.872 1.068 0.369", "H -3.051 0.128 -1.964", "H -1.644 -0.517 -1.852", "H -1.420 -2.667 -0.106", "H -0.881 -2.160 1.819", "H 0.181 -1.897 -1.524", "H -0.855 -2.692 -2.368"], "saddle 2": ["N -1.174 0.394 1.361", "Si 0.588 0.406 1.546", "F 0.658 -1.250 1.748", "F 1.334 0.647 2.977", "N 0.528 2.372 1.432", "O -1.620 -1.805 -1.648", "O 2.915 2.166 -0.874", "P 1.786 1.074 -1.219", "O 2.317 0.045 -2.166", "O 1.517 0.341 0.175", "O 0.570 1.869 -1.603", "O -2.263 -2.445 1.013", "O -1.731 0.733 -1.076", "O 1.016 -2.340 -2.190", "H -1.691 1.110 1.879", "H 1.467 2.777 1.507", "H -0.026 2.800 2.182", "H 0.142 2.704 0.540", "H -1.813 -2.130 -0.740", "H -0.669 -2.026 -1.814", "H 3.791 1.786 -0.692", "H -1.602 -0.520 1.557", "H -1.502 0.604 0.079", "H -3.173 -2.767 1.110", "H -1.714 -3.136 1.417", "H -1.698 -0.227 -1.409", "H -0.898 1.185 -1.415", "H 1.429 -2.884 -1.503", "H 1.515 -1.483 -2.173"], "intermediate 2": ["N 2.240 1.121 1.200", "Si 0.464 1.583 0.696", "F 1.001 1.840 -0.814", "F 0.508 2.765 1.811", "N -1.241 2.220 0.162", "O 1.714 -1.057 -2.442", "O -0.484 -1.254 -0.902", "P -0.463 -1.341 0.603", "O 0.765 -2.219 1.101", "O -1.690 -1.827 1.302", "O -0.126 0.131 1.167", "O -4.004 -0.579 0.537", "O 2.979 -1.363 -0.093", "O -2.551 0.406 -1.658", "H 2.596 0.279 0.706", "H -1.697 1.623 -0.565", "H -1.204 3.173 -0.216", "H -1.895 2.250 0.953", "H -4.664 -1.261 0.344", "H -1.806 -0.230 -1.545", "H 0.865 -1.148 -1.934", "H 2.910 1.877 1.021", "H 2.304 0.911 2.203", "H -3.205 -1.075 0.848", "H 1.731 -1.809 -3.052", "H 2.684 -1.303 -1.040", "H -3.198 0.099 -0.983", "H 1.641 -1.975 0.678", "H 3.823 -1.839 -0.085"], "saddle 3": ["N 2.022 1.186 1.328", "Si 0.267 1.419 0.635", "F 0.914 2.504 -0.412", "F -0.201 2.295 1.924", "N -1.378 1.637 -0.246", "O 1.464 -0.024 -1.373", "O -0.551 -1.736 -0.913", "P -0.551 -1.629 0.594", "O 0.588 -2.560 1.203", "O -1.826 -1.927 1.319", "O -0.060 -0.163 0.989", "O -3.369 0.326 1.413", "O 2.906 -1.953 0.031", "O -1.909 -0.059 -2.553", "H 2.617 0.699 0.649", "H -1.447 1.146 -1.159", "H -1.580 2.625 -0.432", "H -2.159 1.262 0.332", "H -4.206 0.152 0.956", "H -1.364 0.028 -3.349", "H 0.735 -0.684 -1.477", "H 2.486 2.076 1.543", "H 2.029 0.622 2.184", "H -2.887 -0.539 1.404", "H 1.587 0.393 -2.238", "H 2.574 -1.276 -0.602", "H -1.457 -0.752 -2.009", "H 1.485 -2.406 0.780", "H 3.273 -2.661 -0.520"], "intermediate 3": ["N -0.919 -1.647 -0.110", "Si -0.035 -0.663 -1.495", "F 0.767 -2.079 -1.928", "F -1.290 -0.984 -2.558", "N 0.883 0.279 -2.895", "O 1.394 -0.315 -0.394", "O -0.536 3.334 -1.000", "P -0.608 2.046 -0.037", "O 0.724 1.878 0.681", "O -0.796 0.825 -1.006", "O -1.824 2.243 0.814", "O 0.505 0.152 2.926", "O -2.151 -0.122 2.103", "O 1.775 -1.859 1.635", "H -1.649 -2.238 -0.519", "H 1.663 0.850 -2.554", "H 1.274 -0.361 -3.594", "H 0.250 0.914 -3.393", "H 1.293 0.578 0.097", "H 1.644 -0.999 0.316", "H 0.250 3.356 -1.570", "H -0.288 -2.281 0.390", "H -3.005 -0.259 2.540", "H 0.655 0.837 2.238", "H -0.452 -0.045 2.824", "H -2.183 0.781 1.696", "H -1.385 -1.070 0.613", "H 2.687 -1.966 1.945", "H 1.357 -1.184 2.237"], "saddle 4": ["N -0.856 -1.656 -0.094", "Si 0.020 -0.669 -1.487", "F 0.808 -2.091 -1.953", "F -1.263 -1.011 -2.527", "N 0.865 0.288 -2.929", "O 1.383 -0.250 -0.438", "O -0.498 3.341 -1.007", "P -0.615 2.044 -0.079", "O 0.762 1.822 0.612", "O -0.825 0.831 -1.023", "O -1.753 2.287 0.849", "O 0.465 0.098 2.990", "O -2.163 -0.110 2.094", "O 1.708 -1.927 1.638", "H -1.535 -2.310 -0.495", "H 1.653 0.862 -2.613", "H 1.236 -0.353 -3.638", "H 0.212 0.915 -3.408", "H 1.187 0.848 0.175", "H 1.645 -0.928 0.237", "H 0.225 3.308 -1.657", "H -0.194 -2.220 0.450", "H -2.994 -0.218 2.580", "H 0.673 0.810 2.355", "H -0.492 -0.063 2.827", "H -2.177 0.801 1.712", "H -1.373 -1.080 0.591", "H 2.588 -2.121 1.994", "H 1.311 -1.250 2.245"], "intermediate 4": ["N -0.177 -2.210 1.303", "Si -0.156 -1.324 -0.406", "F 0.567 -2.695 -1.094", "F -1.695 -1.966 -0.684", "N -0.213 -0.502 -2.142", "O 1.425 -0.611 -0.099", "O -0.868 2.621 0.481", "P -0.666 1.277 1.274", "O 0.865 1.178 1.677", "O -0.926 0.118 0.289", "O -1.541 1.287 2.478", "O 2.588 1.448 -1.534", "O -2.375 -1.276 3.038", "O 0.157 2.520 -1.898", "H -0.230 -3.226 1.186", "H -1.033 -0.807 -2.675", "H -0.246 0.527 -2.105", "H 0.609 -0.749 -2.701", "H 1.327 0.511 1.079", "H 2.146 -1.258 -0.064", "H -0.458 2.636 -0.449", "H 0.663 -2.027 1.860", "H -0.988 -1.934 1.889", "H 3.165 1.922 -0.916", "H 2.218 0.694 -1.014", "H -2.155 -0.327 2.880", "H -3.241 -1.403 2.622", "H 1.117 2.268 -1.815", "H 0.121 3.309 -2.459"], "saddle 5": ["N 2.537 0.146 1.358", "Si 1.461 1.116 0.130", "F 2.623 2.208 -0.220", "F 0.739 1.805 1.439", "N 0.135 1.973 -0.924", "O 1.634 -0.134 -0.946", "O 0.790 -2.575 -0.086", "P -0.601 -1.906 0.356", "O -1.243 -3.050 1.274", "O -1.518 -1.754 -0.826", "O -0.297 -0.662 1.151", "O -2.318 0.956 1.956", "O -2.526 0.842 -0.847", "O -0.101 -0.656 -2.934", "H 3.321 -0.336 0.907", "H -0.808 1.524 -0.878", "H 0.385 2.011 -1.918", "H 0.000 2.944 -0.622", "H -1.570 0.340 1.743", "H -0.605 0.086 -3.301", "H 1.370 -1.866 -0.455", "H 2.923 0.736 2.102", "H 1.961 -0.573 1.813", "H -2.964 0.412 2.429", "H 1.060 -0.190 -1.755", "H -2.255 -0.104 -0.899", "H -0.708 -1.079 -2.278", "H -0.779 -3.196 2.116", "H -2.648 0.983 0.117"], "intermediate 5": ["N -1.133 2.384 -0.354", "Si -0.454 1.690 1.295", "F -0.243 3.217 1.816", "F -1.925 1.057 1.589", "N 0.099 1.075 3.026", "O 2.195 -1.358 1.319", "O -1.328 0.008 -2.148", "P 0.131 -0.054 -2.827", "O 0.475 -1.614 -2.927", "O 0.021 0.491 -4.211", "O 1.119 0.615 -1.892", "O 0.851 -2.777 -0.540", "O -1.660 -1.731 -0.191", "O 0.745 0.848 0.602", "H -0.454 2.984 -0.835", "H -1.976 2.953 -0.215", "H 0.052 0.053 3.105", "H 1.069 1.337 3.235", "H -1.380 1.632 -1.020", "H 3.128 -1.184 1.122", "H -0.478 1.454 3.785", "H -1.477 -0.650 -1.398", "H 1.429 -2.323 0.133", "H -0.808 -2.229 -0.242", "H 1.071 -3.720 -0.504", "H -2.349 -2.381 -0.395", "H 0.680 -2.050 -2.053", "H 1.730 -0.506 1.138", "H 0.869 0.776 -0.414"], "saddle 6": ["N -1.129 2.287 -0.371", "Si -0.560 1.458 1.233", "F -0.201 2.857 1.986", "F -2.146 1.230 1.599", "N -0.164 0.398 2.775", "O 2.293 -1.095 1.257", "O -1.203 0.064 -2.195", "P 0.092 -0.125 -2.963", "O 0.548 -1.661 -2.878", "O 0.119 0.258 -4.405", "O 1.245 0.693 -2.201", "O 0.698 -2.626 -0.356", "O -1.333 -0.995 0.238", "O 0.776 0.917 0.429", "H -0.417 2.925 -0.743", "H -1.992 2.829 -0.262", "H -0.361 -0.595 2.600", "H 0.818 0.455 3.068", "H -1.292 1.574 -1.115", "H 3.199 -1.018 0.921", "H -0.733 0.671 3.584", "H -1.378 -0.671 -0.704", "H 1.858 -1.773 0.686", "H -0.128 -2.180 -0.026", "H 0.554 -3.580 -0.255", "H -2.237 -1.249 0.475", "H 0.612 -2.039 -1.958", "H 1.370 0.204 0.802", "H 1.091 0.784 -1.220"], "intermediate 6": ["N 0.033 2.750 0.464", "Si -0.044 1.011 1.334", "F 1.060 1.617 2.477", "F -1.348 1.573 2.271", "N -0.082 -0.641 2.336", "O -1.334 -2.854 0.720", "O -1.017 0.530 -2.401", "P 0.362 0.233 -3.096", "O 0.616 -1.320 -3.019", "O 0.390 0.705 -4.497", "O 1.472 0.937 -2.219", "O 0.999 -2.154 -0.618", "O -1.150 0.394 0.131", "O 1.271 0.419 0.325", "H -0.409 2.738 -0.460", "H 0.996 3.072 0.325", "H -0.579 -1.394 1.837", "H 0.859 -0.992 2.538", "H -0.445 3.471 1.012", "H -2.151 -2.657 0.234", "H -0.548 -0.521 3.240", "H -1.050 0.460 -1.370", "H -1.440 -3.765 1.034", "H 0.167 -2.475 -0.199", "H 1.158 -1.274 -0.200", "H -2.079 0.517 0.372", "H 0.737 -1.701 -2.072", "H 2.143 0.563 0.720", "H 1.414 0.758 -1.220"], "saddle 7": ["N 0.991 -1.855 1.278", "Si 0.900 0.053 1.084", "F 1.130 1.700 0.868", "F 1.822 0.117 2.451", "N 3.726 -0.514 0.392", "O 0.912 -0.221 -0.581", "O -2.327 0.620 -1.411", "P -2.418 -0.952 -1.236", "O -3.528 -1.570 -1.988", "O -2.540 -1.225 0.311", "O -1.031 -1.509 -1.729", "O -2.301 2.152 0.730", "O 0.162 1.816 -2.253", "O -0.693 0.092 1.610", "H 0.352 -2.362 0.657", "H 3.932 0.473 0.226", "H 3.945 -1.001 -0.480", "H 4.406 -0.834 1.085", "H 0.846 0.590 -1.140", "H 0.798 -2.166 2.235", "H -2.379 1.195 -0.584", "H 1.943 -2.157 1.046", "H -1.963 3.043 0.542", "H -3.149 2.287 1.183", "H -0.225 -1.066 -1.298", "H 0.407 1.684 -3.181", "H -1.823 -0.792 0.879", "H -0.743 1.453 -2.176", "H -1.154 0.951 1.483"], "the products' complex": ["N -1.509 1.170 0.442", "Si -1.360 -0.060 1.996", "F -1.292 -0.961 3.416", "F -2.173 1.126 2.796", "N 1.488 -2.486 1.197", "O 0.951 3.298 -0.551", "O 2.097 0.456 -2.917", "P 1.260 -0.136 -1.674", "O -0.180 0.123 -2.012", "O 1.696 -1.535 -1.362", "O 1.688 0.769 -0.418", "O -2.299 -1.456 -1.490", "O 0.300 0.005 1.924", "O -2.205 -1.233 1.212", "H -1.074 2.077 0.638", "H -1.082 0.822 -0.433", "H 1.096 -1.668 1.706", "H 1.601 -2.195 0.187", "H -2.492 1.366 0.231", "H 0.232 3.404 -1.195", "H 0.841 -3.279 1.266", "H 3.055 0.300 -2.857", "H 1.649 3.898 -0.859", "H 2.393 -2.752 1.597", "H -3.051 -1.044 -1.940", "H 0.744 0.400 1.146", "H -1.509 -0.923 -1.763", "H -2.301 -1.226 0.226", "H 1.435 1.740 -0.507"], "intermediate 7": ["N -1.278 2.310 -0.289", "Si -0.743 1.110 1.116", "F -0.175 2.453 1.963", "F -2.263 1.256 1.834", "N -0.120 0.032 2.590", "O 2.492 -0.919 1.127", "O -1.234 -0.454 -2.447", "P 0.276 -0.376 -2.979", "O 0.897 -1.821 -2.661", "O 0.259 -0.200 -4.457", "O 1.015 0.672 -2.161", "O 0.507 -2.372 -0.056", "O -1.272 -0.306 0.228", "O 0.869 0.954 0.300", "H -0.490 2.812 -0.713", "H -1.910 3.028 0.081", "H -0.089 -0.970 2.378", "H 0.814 0.295 2.920", "H -1.776 1.846 -1.055", "H 3.316 -0.935 0.617", "H -0.748 0.142 3.393", "H -1.296 -0.409 -1.450", "H 1.923 -1.625 0.737", "H -0.213 -1.711 0.108", "H 0.143 -3.239 0.180", "H -2.160 -0.598 0.484", "H 0.807 -2.090 -1.704", "H 1.547 0.300 0.666", "H 0.903 0.819 -0.751"]}, "run_times": ["search by a learned potential (OrbMol-v2) plus a model of solvation (29 atoms): 1,053 s on 32 vCPUs (AMD EPYC).", "convergence of saddles, with the descents to their ends, by B3LYP-D4 in C-PCM water, in PySCF, 15 runs (29 atoms): 115 to 1,199 s each on 16 vCPUs (AMD EPYC, Intel Xeon).", "relaxation of the lowest candidates by B3LYP-D4 in C-PCM water, in PySCF, 10 runs (29 atoms): 248 to 728 s each on 16 vCPUs (AMD EPYC, Intel Xeon).", "vibrations by B3LYP-D4 in C-PCM water, in PySCF, 17 runs (29 atoms): 630 to 1,036 s each on 32 vCPUs (AMD EPYC, Intel Xeon).", "def2-TZVPD single points in PySCF, in four functionals in SMD water, and in ωB97M-V also in C-PCM and a vacuum, 20 runs (29 atoms): 579 to 1,105 s each on 8 vCPUs (AMD EPYC, Intel Xeon).", "search by a learned potential (OrbMol-v2) plus a model of solvation, 3 runs (20 to 29 atoms): 369 to 1,109 s each on 16 vCPUs (AMD EPYC, Intel Xeon).", "search by a learned potential (OrbMol-v2) plus a model of solvation, 4 runs (3 to 9 atoms): 10 to 204 s each on 4 vCPUs (AMD EPYC).", "relaxation of the lowest candidates by B3LYP-D4 in C-PCM water, in PySCF, 4 runs (3 to 9 atoms): 17 to 60 s each on 4 vCPUs (AMD EPYC, Intel Xeon).", "vibrations by B3LYP-D4 in C-PCM water, in PySCF, 4 runs (3 to 9 atoms): 7 to 103 s each on 4 vCPUs (AMD EPYC).", "relaxation of the lowest candidates by B3LYP-D4 in C-PCM water, in PySCF, 2 runs (20 atoms): 146 to 182 s each on 8 vCPUs (AMD EPYC).", "vibrations by B3LYP-D4 in C-PCM water, in PySCF, 2 runs (20 atoms): 343 to 352 s each on 16 vCPUs (AMD EPYC, Intel Xeon).", "def2-TZVPD single points in PySCF, in four functionals in SMD water, and in ωB97M-V also in C-PCM and a vacuum, 6 runs (3 to 20 atoms): 14 to 464 s each on 4 vCPUs (AMD EPYC, Intel Xeon)."]}